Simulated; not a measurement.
{"formula": "La2Ni12Cu5", "space_group": "R-3m", "property": "magnetocrystalline anisotropy and orbital moments", "method": {"name": "r²SCAN with spin–orbit coupling, in the projected form, by second variation, summed by tetrahedra, without the spins' canting", "program": "dft", "known_error": "On 20 ferromagnetic metals in our tests, given their measured structures and orders, it had the measured easy direction for 16 and the anisotropy constant within a factor of two for 10, but another order can reverse its sign. r²SCAN has no unique form for spins that can tilt. On 60 random magnets with small cells, in the DFT code but with smearing, older PAW data and coarser k-meshes, the spin–orbit part in its multicollinear form, which we trust less, differed from the projected form's by a median of 21%, and had the other sign for 6."}, "notes": ["The anisotropy is for 0 K, and includes the dipolar energy. We haven't tested the orbital moments against measurements.", "An element's sites are numbered as they come in the structure."], "caution": "The crystal's structure or ground state is in some doubt; see the notes after the results.", "structure": {"cell": {"a": 8.379, "c": 12.174}, "sites": [["La", "6c", 0, 0, 0.3436], ["Ni", "18f", 0.288, 0, 0], ["Ni", "18h", 0.167, 0.833, 0.4894], ["Cu", "6c", 0, 0, 0.0963], ["Cu", "9d", 0.5, 0, 0.5]], "relaxed_in": "r²SCAN", "starting_structure": "a calculated one from the Alexandria database"}, "values": {"anisotropy_constant_MJ_per_m3": 0.23, "anisotropy_energy_meV_per_magnetic_atom": 0.03, "easy_axis": "c", "direction_is_clear_of_the_k_point_error": true, "spin_magnetisation_T": 0.17, "orbital_moments_μB": {"spins along c": {"La": -0.009, "Ni1": 0.034, "Ni2": 0.027}, "spins along a": {"La": -0.005, "Ni1": 0.033, "Ni2": 0.026}}}, "ground_state": {"method": "r²SCAN", "program": "dft", "energy_above_hull_meV_per_atom": 54, "magnetic_order": "ferromagnetic"}, "notes_on_the_results": {"notes": ["Spin–orbit coupling is added to the collinear state by second variation. In r²SCAN the spin moments within atomic spheres are La −0.07, Ni1 0.40, Ni2 0.34 μB.", "The easy axis is c. Spins at right angles to it, along a, cost 0.0296 meV per magnetic atom more, so K = 0.231 MJ/m³, to within about 0.020 from the k-points and how they are summed.", "In meV per magnetic atom, the energy along a less that along c is made of +0.0277 from spin–orbit coupling in second variation with smearing, +0.0015 from removing the smearing and +0.0004 from the dipolar fields between the atoms (without a sample's shape). Half the change in each element's spin–orbit energy is La +0.0068, Ni +0.0108, Cu +0.0098. That splits what two elements cause together equally between them, and would add up to the first part if second order were exact.", "Orbital moments are means over a site's atoms, projected on orthogonalised (Löwdin) atomic orbitals, in second variation, and positive where parallel to the atom's spin.", "The anisotropy field 2|K|/M would be 3.46 T and the hardness 3.21, but no field, magnetic hardness or energy product is given as a value where μ₀M is under 0.2 T.", "The dipolar part is summed over the spin density of the run without spin–orbit coupling. It leaves out each atom's field on itself, taking an atom to be all the points that lie nearest to it.", "In its projected form, r²SCAN sees the spin density only along the direction that is being tested, so a tilt of the spins away from that direction has no exchange field. Symmetry lets the spins cant when they lie along some of these directions. The projected form leaves out the energy of that canting, which can exceed the whole anisotropy, and reverse its sign.", "The finest k-mesh has 1,400 points. The directions' energies are summed on it by tetrahedra, which have no smearing but converge more slowly with the k-mesh. The density, the spin and orbital moments and the elements' shares have a Gaussian smearing of 0.1 eV. The PAW data and the cutoff, of 528 eV, are the defaults of the DFT code.", "The remaining notes are on the crystal's structure and ground state.", "DFT often gives a metal weak moments that the real one lacks, so this one's may not be real."]}, "run_times": {"this_property": ["r²SCAN single point (19 atoms, 175 k-points, spin-polarised): 51 s on 8 vCPUs (Intel Xeon).", "NumPy and SciPy, dipolar sum over the spin density: 14 s on 8 vCPUs (Intel Xeon).", "r²SCAN single point with force-theorem magnetic anisotropy, continued from the converged state (19 atoms, 175 k-points, 1,400-point k-mesh for the non-self-consistent bands, spin-polarised): 9.6 min on 8 vCPUs (Intel Xeon).", "Together these used 86 vCPU-minutes."]}}